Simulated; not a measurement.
{"formula": "Nb2Rh3In", "space_group": "P4/mmm", "property": "relaxed structure and formation energy", "method": {"name": "r²SCAN", "program": "dft", "known_error": "On alloys and other crystals with few anions or none in our tests, it missed measured formation enthalpies by 0.05 eV per atom and volumes by 1.5% on average. Its competing phases and elements may have used any of our builds. Put on one zero, their energies agreed within 0.13 meV per atom in nine of ten, but about one magnetic run in fifty ended in another state."}, "notes": ["A learned potential took the relaxation's first steps, and DFT finished it. No distortion of lower symmetry was looked for, except any that an order of spins or orbitals brings, so the crystal may be unstable against one.", "The hull is built from a list of measured and predicted phases of these elements, in the same method. Most of those were relaxed by a learned potential and then loosely by DFT, which in a few left the potential's cell as it was.", "In our tests the cohesive energies of 22 transition metals missed by 0.4 eV per atom on average, and a compound carries its elements' errors in proportion.", "The states at the Fermi level are averaged over about 0.1 eV.", "A label such as Rh1 counts that element's sites, in the structure's order.", "The formation energy is relative to bcc Nb, fcc Rh and tetragonal In.", "Our list of phases has no other structure of this formula, so none was compared."], "values": {"formation_energy_eV_per_atom": -0.47, "energy_above_hull_meV_per_atom": 31, "cohesive_energy_eV_per_atom": 5.73, "band_gap_eV": 0.0, "states_at_fermi_level_per_eV_per_atom": 0.72, "unenhanced_sommerfeld_coefficient_mJ_per_K2_per_mol_of_atoms": 1.69, "density_g_per_cm3": 10.58, "volume_Å3_per_atom": 15.94, "magnetic_order": "none", "dimensions_of_bonding": 3, "is_polar": false, "nearest_neighbours_Å": {"Nb–Rh": 2.75, "Rh–In": 2.81}, "neighbours": {"Nb": "8 Rh (4 at 2.75 and 4 at 2.79 Å) and 4 Nb at 2.92 Å [cuboctahedron]", "Rh1": "8 Nb at 2.79 Å and 4 Rh at 2.92 Å [cuboctahedron]", "Rh2": "4 Nb at 2.75 Å, 4 In at 2.81 Å and 4 Rh at 2.92 Å [cuboctahedron]", "In": "8 Rh at 2.81 Å and 4 In at 2.92 Å [cuboctahedron]"}, "shortest_distances_of_other_pairs_Å": {"Nb–In": 3.73}, "lowest_mixture_of_other_formulas": [{"formula": "Rh2NbIn", "space_group": "I4/mmm", "share_of_atoms": 0.667, "formation_energy_eV_per_atom": -0.525, "structure_is_from": "OQMD"}, {"formula": "NbRh", "space_group": "P4/mmm", "share_of_atoms": 0.333, "formation_energy_eV_per_atom": -0.452, "structure_is_from": "the Materials Project"}], "energy_above_that_mixture_meV_per_atom": 31}, "structure": {"cell": {"a": 2.919, "c": 11.223}, "sites": [["Nb", "2g", 0, 0, 0.1677], ["Rh", "1c", 0.5, 0.5, 0], ["Rh", "2h", 0.5, 0.5, 0.3299], ["In", "1b", 0, 0, 0.5]], "relaxed_in": "r²SCAN", "before_relaxation": {"source": "a calculated one from the Alexandria database", "space_group": "P4/mmm", "cell": {"a": 2.944, "c": 11.339}, "sites": [["Nb", "2g", 0, 0, 0.1667], ["Rh", "1c", 0.5, 0.5, 0], ["Rh", "2h", 0.5, 0.5, 0.3286], ["In", "1b", 0, 0, 0.5]]}}, "notes_on_the_results": {"notes": ["No lower state came from starting with parallel or opposed spins."]}, "run_times": {"relaxation_and_ground_state": ["The learned potential PET-MAD, first guess at the structure, which DFT may not use (6 atoms): 11 s on 4 vCPUs (AMD EPYC).", "r²SCAN single point, 20 runs: from 6 s (6 atoms, 324 k-points, light settings) to 26 s (12 atoms, 216 k-points, spin-polarised, light settings) on 4 vCPUs (AMD EPYC), summing to 4.1 min.", "r²SCAN relaxation (6 atoms, 392 k-points, 5 steps): 14 s on 4 vCPUs (AMD EPYC).", "r²SCAN relaxation (6 atoms, 864 k-points, 4 steps): 6 s on 16 vCPUs (AMD EPYC).", "r²SCAN single point with band energies (6 atoms, 484 k-points, bands at 207 k-points): 15 s on 4 vCPUs (AMD EPYC).", "Together these used 21 vCPU-minutes."]}}